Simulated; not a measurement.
{"series": "Guests making the same hops into vacancies of amorphous W₅₀Si₂₀N₃₀, in which only the guest changes", "guest": "B", "host": "amorphous W₅₀Si₂₀N₃₀", "what": "One B atom on a site of W, hopping into a vacancy of that site's element beside it. A real glass needn't diffuse by vacancies, which can close up, above all when it's warm.", "method": "Plane-wave PAW DFT in our DFT code, in neutral cells at the host's own lattice, with a Gaussian smearing of 0.1 eV and no vibrational terms. r²SCAN relaxed the atoms to about 0.025 eV/Å, and ran climbing-image elastic bands to 0.06, at the one k-point (¼, ¼, ¼) and without the program's default test that a top has only one unstable direction. Its energies are single points with a search for lower electronic states, on a shifted 2×2×2 mesh, with a smooth cutoff centred on 510 eV, and are extrapolated to no smearing. PBEsol and RPBE have the same structures, scaled to the host's volume in that functional, with no relaxation or search of their own, so a very low barrier can come out negative. They start from r²SCAN's state, or for a foreign guest from V to Ni afresh, with a moment on it.", "search": "The learned potential PET-MAD-S 1.6 tried 24 random vacancies, each with up to three of its nearest like atoms. 24 stayed open at both ends of a hop with a barrier, and each took its easiest such hop. r²SCAN ran 12 of them for the host's own atom, and these are among those that it confirmed. So they aren't a fair sample of all its sites, and probably favour that atom over a guest. A guest starts from that atom's band. The potential also relaxed three bowed paths for it, and r²SCAN ran the lowest that went another way, if that was about as low. Other neighbours' hops, and the vacancy's way back round the guest, weren't tried.", "definitions": "The substitution energy is that of exchanging a host atom for the guest, with both elements as reservoirs. It and the binding count from any lower state to which the host relaxed once its atom was put back (host_settled_by_eV). A vacancy's formation energy is against its own element too. The binding is positive where the guest makes the vacancy cheaper to form. The barrier is the path's top over its start. The activation over the host's own atom is the guest's barrier, less that atom's on the same hop and less the binding. An element's reference is its crystal, relaxed in each functional: α-rhombohedral B; body-centred cubic W. A rate is (kT/h) exp(−barrier/kT), with that prefactor assumed, for a guest that is already at the start. It ignores the hop back, and so is no rate of diffusion. Neighbours lie within 0.45 Å of the sum of the two covalent radii. Charges and volumes are Bader's, and are null where the program warned of unstable basins at or beside the guest, and for Be, whose charges proved erratic. Moments are Hirshfeld's, and in a host that is otherwise no magnet a small one on the cell alone may be an artefact. atoms_near lists those within 3.6 Å of the guest, by their x, y and z from it in Å. band is at the one k-point, and gives each image's distance of the guest from its start in Å, and its energy in eV. Of the other bands, an unfinished one was usually stopped as too high, so its top is no saddle, and one to no well ends under 0.05 eV below its top. band's_warnings are the program's own codes. estimated_change_at_a_relaxed_volume_eV comes from the pressures and the bulk modulus, and isn't included in any value.", "lab_check": "This sort of host hasn't been checked. In metallic glasses, changes between guests in the main method's mean activation over the host's own atom missed those in measured activation energies of diffusion by 105% of their size.", "known_errors": "Sites differ, and one guest's barriers in one host scatter by a median 60% of their mean. A missed path leaves a barrier too high. Twice as many bowed paths from another seed moved 48 barriers by a mean of 0.000 eV (0.0% of their mean size). Going from the one k-point to the mesh moved 1309 barriers of voids and vacancies by a mean of 0.05 eV (5% of their mean size), and a 3×3×3 mesh then moved 16 voids' barriers by a mean of 0.02 eV (1% of their mean size). VASP's r²SCAN, on the same structures, differed from 23 barriers by a mean of 0.005 eV (0.5% of their mean size). The test of a top's order left 13 voids' barriers unchanged, 12 of them in metallic glasses. Three more, in trial cells of nitrides, gave no comparison, as the repeat found a lower start. No larger cell was tried.", "note": "These cells have only 0.4 to 0.9 N beside each Si, against 2.2 to 3.2 in our W–Si–N glasses with more N. So fast a quench may leave too few Si–N bonds, and the effect on these values is untested.", "the_host": {"cells": "3 periodic cells with no surface, chosen from four or five for a low energy and no strong Bragg peak, though so small a cell can be partly ordered or demixed. Learned potentials quenched them from the melt (NEP89, under 1 GPa, at about 8 and 30 K/ps; PET-MAD-S 1.6 at about 200 K/ps), with springs to keep hot anions from pairing. The learned PET-MAD-S 1.6 annealed each briefly and kept whichever of 340 or more local disturbances, swaps of unlike atoms among them, lowered it, and r²SCAN relaxed it to about zero stress. Such a glass can still settle further, and a deposited film can be more porous, less pure or crystalline.", "atoms_in_a_cell": {"N": 33, "Si": 22, "W": 55}, "in_r²SCAN_without_spin": {"density_g_cm3": 13.04, "one_cell's_rough_bulk_modulus_GPa": 250, "states_at_the_Fermi_level_per_eV_and_atom": 0.35, "mean_Bader_charges_e": {"N": -1.6, "Si": 0.22, "W": 0.87}}}, "over_the_hops": {"on_W_sites": {"substitution_energy_eV": {"count": 4, "mean": {"r²SCAN": 0.56, "PBEsol": 0.66, "RPBE": 0.43}, "r²SCAN's_range": [0.05, 1.02], "r²SCAN's_standard_error": 0.21, "methods'_agreement_beyond_0.05_eV": {"on_each_member's_sign": {"agree": 3, "disagree": 0, "too_close_to_tell": 1}, "on_each_pair's_order": {"agree": 6, "disagree": 0}}}, "binding_to_the_vacancy_eV": {"count": 2, "mean": {"r²SCAN": -0.11, "PBEsol": -0.11, "RPBE": -0.1}, "r²SCAN's_range": [-0.62, 0.4], "r²SCAN's_standard_error": 0.51, "methods'_agreement_beyond_0.05_eV": {"on_each_member's_sign": {"agree": 2, "disagree": 0}, "on_each_pair's_order": {"agree": 1, "disagree": 0}}}, "barrier_eV": {"count": 4, "mean": {"r²SCAN": 1.56, "PBEsol": 1.6, "RPBE": 1.44}, "r²SCAN's_range": [0.16, 2.95], "r²SCAN's_standard_error": 0.59, "methods'_agreement_beyond_0.05_eV": {"on_each_member's_sign": {"agree": 4, "disagree": 0}, "on_each_pair's_order": {"agree": 6, "disagree": 0}}}, "activation_over_the_host's_own_atom_eV": {"count": 2, "mean": {"r²SCAN": 0.23, "PBEsol": 0.23, "RPBE": 0.26}, "r²SCAN's_range": [0.16, 0.29], "r²SCAN's_standard_error": 0.07, "methods'_agreement_beyond_0.05_eV": {"on_each_member's_sign": {"agree": 2, "disagree": 0}, "on_each_pair's_order": {"agree": 0, "disagree": 0, "too_close_to_tell": 1}}}}}, "hops": [{"hop": 1, "cell": 1, "between_sites_of": "W", "doubts": ["At the start, the guest lies over 1 Å from its place in the hop of the host's own atom.", "Some of these results are doubtful; see the notes after them."], "barrier_eV": {"r²SCAN": 0.16, "PBEsol": 0.18, "RPBE": 0.15}, "end_over_start_eV": {"r²SCAN": -1.12, "PBEsol": -0.92, "RPBE": -1.04}, "substitution_energy_eV": {"r²SCAN": 0.47, "PBEsol": 0.66, "RPBE": 0.23}, "binding_to_the_vacancy_eV": {"r²SCAN": -0.62, "PBEsol": -0.79, "RPBE": -0.63}, "activation_over_the_host's_own_atom_eV": {"r²SCAN": 0.16, "PBEsol": 0.26, "RPBE": 0.18}, "barrier_of_the_host's_own_atom_eV": {"r²SCAN": 0.62, "PBEsol": 0.72, "RPBE": 0.6}, "vacancy's_formation_energy_with_no_guest_eV": {"r²SCAN": 0.87, "PBEsol": 1.11, "RPBE": 0.58}, "log10_of_the_hop's_rate_per_s": {"100 °C": {"r²SCAN": 10.8, "PBEsol": 10.4, "RPBE": 10.9, "spread": 0.5}, "400 °C": {"r²SCAN": 12.0, "PBEsol": 11.8, "RPBE": 12.0, "spread": 0.2}}, "in_r²SCAN": {"with_no_vacancy": {"distance_from_the_site_Å": 0.8, "neighbours": {"N": {"count": 2, "shortest_Å": 1.51, "mean_Å": 1.53}, "W": {"count": 3, "shortest_Å": 2.27, "mean_Å": 2.37}}, "charge_e": 0.96, "volume_Å³": 6.3, "moment_μB": 0.0}, "at_the_start": {"neighbours": {"N": {"count": 1, "shortest_Å": 1.4, "mean_Å": 1.4}, "Si": {"count": 1, "shortest_Å": 1.92, "mean_Å": 1.92}, "W": {"count": 1, "shortest_Å": 2.14, "mean_Å": 2.14}}, "charge_e": 0.14, "volume_Å³": 10.2, "moment_μB": 0.0, "atoms_near": "N -1.30 0.50 0.10; Si 1.60 -0.39 -0.99; W -1.15 -1.80 -0.17; N 0.26 2.75 -0.57; Si 0.73 1.85 -2.02; N -0.29 0.48 -2.83; N -0.08 -2.54 1.48; N 2.63 -1.46 -0.04; W -1.57 2.63 0.28; N 1.62 -0.71 2.52; W -2.59 0.11 1.68; N 2.96 1.07 0.66; W 0.41 -1.50 -2.90; Si 2.95 -0.51 1.45; W -3.11 0.88 -1.08; Si -1.93 -0.44 -2.78; W 1.29 -3.26 -0.03"}, "at_the_top": {"neighbours": {"N": {"count": 1, "shortest_Å": 1.37, "mean_Å": 1.37}, "Si": {"count": 1, "shortest_Å": 1.94, "mean_Å": 1.94}, "W": {"count": 1, "shortest_Å": 2.21, "mean_Å": 2.21}}, "charge_e": 0.26, "volume_Å³": 9.5, "moment_μB": 0.0}, "moving_most_across_the_top": "the guest", "at_the_end": {"neighbours": {"N": {"count": 1, "shortest_Å": 1.41, "mean_Å": 1.41}, "W": {"count": 4, "shortest_Å": 2.19, "mean_Å": 2.37}}, "charge_e": 0.4, "volume_Å³": 9.2, "moment_μB": 0.0}, "jump_Å": 3.21, "neighbours_left_behind": 3, "other_atoms_that_moved_over_1_Å": [], "band": [[0.0, 0.0], [0.3, 0.15], [1.1, -0.86], [1.5, -1.34], [1.9, -1.2], [2.1, -1.4], [2.5, -1.79], [3.2, -1.35], [2.7, -0.26], [3.0, -0.08], [3.2, -1.22]], "band's_warnings": ["neb_end_point"], "other_bands'_tops_eV": ["0.75"], "moved_with_spin": false, "rise_in_the_cell's_pressure_from_start_to_top_GPa": -0.17, "estimated_change_at_a_relaxed_volume_eV": {"barrier": 0.0}}, "notes_on_the_results": {"doubts": ["Between its ends the band dips 0.6 eV below both, so the barrier isn't that of leaving the lowest state on the way.", "At the end, the guest lies over 1 Å from its place in the hop of the host's own atom."]}}, {"hop": 2, "cell": 2, "between_sites_of": "W", "left_the_site": "With no vacancy beside it, the guest slid 1.2 Å off the site.", "no_binding": "The guest's places with and without the vacancy are 2.6 Å apart, so the difference between two sites would count as binding.", "doubts": ["At the start, the guest lies over 1 Å from its place in the hop of the host's own atom.", "Some of these results are doubtful; see the notes after them."], "barrier_eV": {"r²SCAN": 2.95, "PBEsol": 2.74, "RPBE": 2.45}, "end_over_start_eV": {"r²SCAN": 2.18, "PBEsol": 1.87, "RPBE": 1.78}, "substitution_energy_eV": {"r²SCAN": 1.02, "PBEsol": 0.93, "RPBE": 0.85}, "barrier_of_the_host's_own_atom_eV": {"r²SCAN": 2.16, "PBEsol": 1.92, "RPBE": 2.09}, "vacancy's_formation_energy_with_no_guest_eV": {"r²SCAN": 1.07, "PBEsol": 1.34, "RPBE": 0.92}, "log10_of_the_hop's_rate_per_s": {"100 °C": {"r²SCAN": -27.0, "PBEsol": -24.1, "RPBE": -20.2, "spread": 6.8}, "400 °C": {"r²SCAN": -9.0, "PBEsol": -7.3, "RPBE": -5.2, "spread": 3.8}}, "in_r²SCAN": {"with_no_vacancy": {"distance_from_the_site_Å": 1.2, "neighbours": {"N": {"count": 1, "shortest_Å": 1.44, "mean_Å": 1.44}, "W": {"count": 4, "shortest_Å": 2.2, "mean_Å": 2.29}}, "charge_e": 0.22, "volume_Å³": 7.6, "moment_μB": 0.0}, "at_the_start": {"neighbours": {"N": {"count": 1, "shortest_Å": 1.46, "mean_Å": 1.46}, "Si": {"count": 1, "shortest_Å": 2.17, "mean_Å": 2.17}, "W": {"count": 3, "shortest_Å": 2.18, "mean_Å": 2.21}}, "charge_e": 0.21, "volume_Å³": 7.5, "moment_μB": 0.0, "atoms_near": "N 0.89 -1.15 0.10; Si -0.90 0.41 1.93; W -2.17 0.12 -0.26; W 0.06 2.13 -0.49; W 1.65 0.40 1.46; N -1.53 -0.74 -2.00; Si 0.06 -2.40 1.12; Si 2.56 -1.25 -0.62; W 2.93 1.53 -0.98; Si -0.38 -3.34 -1.22"}, "at_the_top": {"neighbours": {"N": {"count": 1, "shortest_Å": 1.49, "mean_Å": 1.49}, "Si": {"count": 1, "shortest_Å": 2.39, "mean_Å": 2.39}, "W": {"count": 3, "shortest_Å": 2.22, "mean_Å": 2.26}}, "charge_e": 0.56, "volume_Å³": 7.1, "moment_μB": 0.0}, "moving_most_across_the_top": "N, 2.0 Å from the guest", "at_the_end": {"neighbours": {"N": {"count": 2, "shortest_Å": 1.45, "mean_Å": 1.49}, "W": {"count": 3, "shortest_Å": 2.21, "mean_Å": 2.5}}, "charge_e": 1.32, "volume_Å³": 5.4, "moment_μB": 0.0}, "jump_Å": 1.74, "neighbours_left_behind": 3, "other_atoms_that_moved_over_1_Å": ["Si 2.5", "N 1.7", "Si 1.4", "N 1.3"], "band": [[0.0, 0.0], [0.9, 0.61], [1.5, 0.52], [1.6, 0.59], [1.7, 0.92], [2.0], [2.2, 1.82], [2.2, 2.29], [2.5, 2.46], [2.1, 3.04], [1.7, 2.12]], "other_bands'_tops_eV": ["3.19"], "moved_with_spin": false, "estimated_change_at_a_relaxed_volume_eV": {"barrier": 0.1}}, "notes_on_the_results": {"doubts": ["At the end, the guest lies over 1 Å from its place in the hop of the host's own atom."]}}, {"hop": 3, "cell": 2, "between_sites_of": "W", "barrier_eV": {"r²SCAN": 1.18, "PBEsol": 1.37, "RPBE": 1.21}, "end_over_start_eV": {"r²SCAN": 0.15, "PBEsol": 0.28, "RPBE": 0.04}, "substitution_energy_eV": {"r²SCAN": 0.05, "PBEsol": 0.23, "RPBE": -0.03}, "binding_to_the_vacancy_eV": {"r²SCAN": 0.4, "PBEsol": 0.56, "RPBE": 0.44}, "activation_over_the_host's_own_atom_eV": {"r²SCAN": 0.29, "PBEsol": 0.21, "RPBE": 0.34}, "barrier_of_the_host's_own_atom_eV": {"r²SCAN": 0.49, "PBEsol": 0.6, "RPBE": 0.44}, "log10_of_the_hop's_rate_per_s": {"100 °C": {"r²SCAN": -3.1, "PBEsol": -5.6, "RPBE": -3.5, "spread": 2.5}, "400 °C": {"r²SCAN": 4.3, "PBEsol": 2.9, "RPBE": 4.1, "spread": 1.4}}, "in_r²SCAN": {"with_no_vacancy": {"distance_from_the_site_Å": 0.4, "neighbours": {"N": {"count": 3, "shortest_Å": 1.5, "mean_Å": 1.51}, "W": {"count": 4, "shortest_Å": 2.53, "mean_Å": 2.64}}, "charge_e": 2.03, "volume_Å³": 2.4, "moment_μB": 0.0}, "at_the_start": {"neighbours": {"N": {"count": 3, "shortest_Å": 1.46, "mean_Å": 1.48}, "W": {"count": 3, "shortest_Å": 2.53, "mean_Å": 2.63}}, "charge_e": 2.09, "volume_Å³": 2.5, "moment_μB": 0.0, "atoms_near": "N -0.58 1.33 -0.11; N 1.42 -0.42 -0.04; N -0.69 -1.26 -0.43; W -1.03 1.22 1.96; W -1.29 -1.77 1.53; W 1.06 -2.47 -0.24; N 0.35 0.72 -2.69; W -0.89 -1.00 -2.65; W 0.07 3.24 0.14; W -2.63 1.91 -0.23; N 0.94 -2.21 -2.25; W 3.23 -0.57 -0.41; Si -3.33 -0.30 0.33; W -1.96 -2.86 -0.83"}, "at_the_top": {"neighbours": {"N": {"count": 2, "shortest_Å": 1.39, "mean_Å": 1.65}, "W": {"count": 3, "shortest_Å": 2.21, "mean_Å": 2.53}}, "charge_e": 1.0, "volume_Å³": 6.7, "moment_μB": 0.0}, "moving_most_across_the_top": "the guest", "at_the_end": {"neighbours": {"N": {"count": 1, "shortest_Å": 1.43, "mean_Å": 1.43}, "W": {"count": 4, "shortest_Å": 2.28, "mean_Å": 2.41}}, "charge_e": 0.34, "volume_Å³": 8.4, "moment_μB": 0.0}, "jump_Å": 1.61, "neighbours_left_behind": 2, "other_atoms_that_moved_over_1_Å": [], "band": [[0.0, 0.0], [0.0, 0.1], [0.0, 0.08], [0.0, 0.09], [0.0, 0.05], [0.1, 0.46], [0.7, 1.09], [1.4, 0.08], [1.7, 0.18], [1.6, 0.24], [1.6, 0.11]], "band's_warnings": ["neb_end_point"], "other_bands'_tops_eV": ["1.23 (unfinished)"], "moved_with_spin": false, "rise_in_the_cell's_pressure_from_start_to_top_GPa": 0.2, "estimated_change_at_a_relaxed_volume_eV": {"barrier": 0.01}}}, {"hop": 4, "cell": 3, "between_sites_of": "W", "left_the_site": "With no vacancy beside it, the guest slid 1.7 Å off the site.", "no_binding": "Beside the vacancy the guest led to an arrangement that is lower for the host's own atom too, and that gain would count as binding.", "doubts": ["At the start, the guest lies over 1 Å from its place in the hop of the host's own atom.", "Some of these results are doubtful; see the notes after them."], "barrier_eV": {"r²SCAN": 1.94, "PBEsol": 2.11, "RPBE": 1.93}, "end_over_start_eV": {"r²SCAN": 0.25, "PBEsol": 0.48, "RPBE": 0.35}, "substitution_energy_eV": {"r²SCAN": 0.71, "PBEsol": 0.81, "RPBE": 0.66}, "barrier_of_the_host's_own_atom_eV": {"r²SCAN": 1.58, "PBEsol": 1.82, "RPBE": 1.44}, "vacancy's_formation_energy_with_no_guest_eV": {"PBEsol": 1.72, "RPBE": 1.43}, "log10_of_the_hop's_rate_per_s": {"100 °C": {"r²SCAN": -13.4, "PBEsol": -15.6, "RPBE": -13.2, "spread": 2.4}, "400 °C": {"r²SCAN": -1.4, "PBEsol": -2.6, "RPBE": -1.3, "spread": 1.3}}, "host_settled_by_eV": {"r²SCAN": 0.36}, "in_r²SCAN": {"with_no_vacancy": {"distance_from_the_site_Å": 1.7, "neighbours": {"N": {"count": 1, "shortest_Å": 1.44, "mean_Å": 1.44}, "Si": {"count": 1, "shortest_Å": 2.39, "mean_Å": 2.39}, "W": {"count": 4, "shortest_Å": 2.24, "mean_Å": 2.31}}, "charge_e": 0.24, "volume_Å³": 7.6, "moment_μB": 0.0}, "at_the_start": {"neighbours": {"N": {"count": 1, "shortest_Å": 1.44, "mean_Å": 1.44}, "Si": {"count": 1, "shortest_Å": 2.36, "mean_Å": 2.36}, "W": {"count": 4, "shortest_Å": 2.22, "mean_Å": 2.31}}, "charge_e": 0.24, "volume_Å³": 7.7, "moment_μB": 0.0, "atoms_near": "N 0.79 0.77 -0.92; W -1.44 -0.28 1.67; W 0.88 -1.04 -1.82; W 0.83 -1.79 1.29; Si -1.43 1.85 0.38; W -1.38 -1.88 -0.58; N -1.16 2.40 -1.30; N 2.51 -0.63 1.53; N -1.30 -2.37 1.45; W 0.06 1.66 -2.78; Si -0.18 1.73 2.77; W 2.61 1.56 -1.37; N -0.81 -1.93 -2.64; W -3.50 0.30 0.13"}, "at_the_top": {"neighbours": {"Si": {"count": 2, "shortest_Å": 2.05, "mean_Å": 2.06}, "W": {"count": 2, "shortest_Å": 2.28, "mean_Å": 2.33}}, "charge_e": -1.0, "volume_Å³": 13.0, "moment_μB": 0.0}, "moving_most_across_the_top": "the guest", "at_the_end": {"neighbours": {"N": {"count": 1, "shortest_Å": 1.46, "mean_Å": 1.46}, "W": {"count": 4, "shortest_Å": 2.31, "mean_Å": 2.34}}, "charge_e": 0.28, "volume_Å³": 9.5, "moment_μB": 0.0}, "jump_Å": 4.56, "neighbours_left_behind": 6, "other_atoms_that_moved_over_1_Å": [], "band": [[0.0, 0.0], [1.0, 1.32], [1.9, 1.5], [2.1, 1.15], [2.6, 1.88], [3.4, 1.07], [3.8, 0.44], [3.9, 0.03], [3.9, 0.76], [4.1, 0.94], [4.6, 0.2]], "band's_warnings": ["neb_end_point"], "other_bands'_tops_eV": ["1.88"], "moved_with_spin": false, "rise_in_the_cell's_pressure_from_start_to_top_GPa": 0.19, "estimated_change_at_a_relaxed_volume_eV": {"barrier": 0.01}}, "notes_on_the_results": {"doubts": ["The host settled by 0.4 eV around this guest, so its cell is no longer quite the one that other guests met.", "At the end, a host atom lies over 1 Å from its place in the hop of the host's own atom."]}}], "run_times": ["r²SCAN relaxations and elastic bands in our DFT code, for a hop into a vacancy, 4 runs (109 atoms): 31 to 70 s each on one H200.", "searches for lower electronic states, and single points in r²SCAN, PBEsol and RPBE, in our DFT code, 4 runs (109 atoms): 2,200 to 2,543 s each on 16 vCPUs (AMD EPYC).", "a search for paths on the learned potential PET-MAD-S 1.6, 4 runs (109 atoms): 752 to 942 s each on 4 vCPUs (AMD EPYC, Intel Xeon).", "r²SCAN relaxations and elastic bands in our DFT code, for a hop into a vacancy, 4 runs (109 atoms): 63 to 208 s each on one H100.", "searches for lower electronic states, and single points in r²SCAN, PBEsol and RPBE, in our DFT code, 9 runs (109 to 110 atoms): 33 to 91 s each on one H100.", "r²SCAN relaxations in our DFT code, of a guest on the host's site, 4 runs (110 atoms): 186 to 357 s each on 8 vCPUs (AMD EPYC 9755).", "r²SCAN relaxation of an element's crystal in our DFT code, 2 runs (1 to 12 atoms): 8 to 9 s each on 8 vCPUs (AMD EPYC).", "PBEsol relaxation of an element's crystal in our DFT code, 2 runs (1 to 12 atoms): 7 s each on 8 vCPUs (AMD EPYC).", "RPBE relaxation of an element's crystal in our DFT code, 2 runs (1 to 12 atoms): 7 to 8 s each on 8 vCPUs (AMD EPYC).", "searches for lower electronic states, and single points in r²SCAN, PBEsol and RPBE, in our DFT code, 3 runs (110 atoms): 29 to 40 s each on one H200."]}